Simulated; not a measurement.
{"defect": "interstitial H", "place": "3.0 Å inside the electrode from interface 1", "stack": "orthorhombic Hf₀.₅Zr₀.₅O₂ between W(001) electrodes", "series": ["Interstitial H, in a stack of orthorhombic Hf₀.₅Zr₀.₅O₂ between W(001) electrodes, by its depth", "Interstitial H inside the electrode, for orthorhombic Hf₀.₅Zr₀.₅O₂ between electrodes, by the electrode"], "model": "The clean cell has 258 atoms and an area of 133 Å², with sides of 11.4 and 11.7 Å. It repeats the electrode and the oxide with no vacuum, so it's a shorted capacitor with two interfaces, whose outer planes of metal are 18.3 Å apart. The electrode is 6 atomic planes of bcc W(001). It's strained by +3.0% and −1.2% in the plane, to fit the oxide, which has r²SCAN's lattice. The oxide has its exact formula, with no further oxygen for the electrode. Its interior is polarised across the layers, from interface 2 towards interface 1, and its planes of Hf and Zr alternate. From interface 1 to 2, its planes of 10 cations have 10, 20, 20, 20, 20, 18 and 12 O atoms before, between and after them. At interface 2 the electrode has drawn O outwards, so that the oxide's outer layers there are rebuilt and have O vacancies of their own. The learned potential PET-MAD annealed its faces from 2200 K, with springs that kept the electrode whole and the layers from mixing. r²SCAN took the lowest of 3 such stacks, tried 14 local disturbances on it (none of the last round lowered it by over 0.06 eV), and relaxed its atoms and period. It is one model, and a real interface has many structures.", "method": "Plane-wave PAW DFT, with waves that fade out about a cutoff of 510 eV and end at 561, a shifted 2×2×1 k-mesh and 0.2 eV of Gaussian smearing, extrapolated to none. The meta-GGA r²SCAN relaxed all the atoms. The screened hybrid HSE06, the meta-GGA LAK and the GGA PBEsol are single points on its structures. Each functional's last run had a search for lower electronic states, and a free spin unless a note says otherwise. A hybrid gives the oxide the widest gap of these, and is the least suited to the metal. The learned potential PET-MAD tried it in 14 voids of this region, and relaxed 21 more starts around the best. r²SCAN relaxed 5 of the resulting forms. Before r²SCAN's lowest form was chosen, another learned potential relaxed 64 distortions of the best so far, and r²SCAN relaxed 3 of the new forms that it gave. The lattice is the clean stack's. Every formation energy includes r²SCAN's step to a 4×4×1 mesh, which is −0.00 eV. The oxide's band edges are its bulk's in the same functional, lined up by the potential at its inner atoms. The cell is neutral, so any charge on the defect comes from the electrodes, whose Fermi level sets it. Every value is for this cell's 7.5 × 10¹³ defects per cm², with no correction to a lone defect. Inside the oxide that density favours smaller charges, lowers a positive defect's levels and raises a negative one's. No value has vibrations or temperature.", "known_errors": "Against 10 measured barriers for electrons, in stacks with stoichiometric interfaces, HSE06 was 1.34 eV off on average (42% of their size), mostly too low. That failed our check, as it did no better between like cases than predicting no change. Against 8 measured barriers for electrons, in stacks with oxidised interfaces, HSE06 was 0.80 eV off on average (25% of their size), mostly too low. That failed our check, as it did no better between like cases than predicting no change. A defect's shift of the barrier had the measured sign in 9 of 9 cases in HSE06, as a median over sites, though 7 of those medians were under 0.1 eV. No formation energy or size of a shift was checked. Where this model's barriers differ from a real gate's, a defect inside the oxide can take another charge there, and its energy differs by about its charge times that. In r²SCAN, doubling the cell's area (at one k-point) lowered the formation energies of charged defects inside the oxide by 0.07 to 0.21 eV in HfO₂ (four cases, averaging 3.5% of their mean size) and by 0.4 to 0.5 eV in SiO₂ (three, 23%). It moved two in amorphous Al₂O₃ by −0.1 and +0.7 eV, the second of which had rebuilt the small cell's glass, and two at an interface by up to 0.06 eV. A harder search, from other random starts, agreed within 0.02 eV in 22 of 23 sampled cases, and lowered one O vacancy in a glass by 1.4 eV (23%). Both used only PET-MAD. Further starts from another learned potential lowered 5 of 50 cases by over 0.1 eV, by a median of 0.4 eV (19%) and up to 4.8, and the method says whether this case had those. No search annealed, so a lower form can still be missed, above all in a glass.", "notes": ["In PBEsol the oxide's inner atoms hold a little charge at the Fermi level, in the tails of the electrode's states or in states of their own."], "conventions": "A formation energy exchanges atoms with H₂ molecules. Edges and peaks count from the Fermi level, and the near atoms' places from the defect, with z rising through the oxide from interface 1 to 2. The barrier runs from the Fermi level to the oxide's conduction edge. The bands' shift fades towards a far electrode because the two are shorted. The barrier's shift follows that of the bands back to the nearer interface, and a positive one raises the electrode's effective work function.", "formation_energy_eV": {"HSE06": 0.52, "LAK": 0.72, "r²SCAN": 0.6, "PBEsol": 0.4}, "electron_barrier_of_the_clean_interface_eV": {"HSE06": 1.09, "LAK": 0.78, "r²SCAN": 0.76, "PBEsol": 0.59}, "shift_of_that_barrier_eV": {"HSE06": 0.0, "LAK": 0.0, "r²SCAN": 0.0, "PBEsol": 0.0}, "agreement_of_the_functionals": {"formation_energy": "the same sign in all, with a spread of 0.32 eV, or 57% of its mean size", "shift_of_the_barrier": "within 0.02 eV of zero in all, with a spread of 0.00 eV"}, "relaxed_structure": {"r²SCAN": {"bonds_angstrom": {"H259": {"W51": 1.85, "W41": 1.85, "W29": 1.85, "W55": 1.86}}, "largest_move_of_a_host_atom_angstrom": {"within 5 Å": 0.13, "beyond": 0.02}, "near_atoms_angstrom": {"H259": [0.0, 0.0, 0.0], "W51": [1.84, -0.18, -0.12], "W41": [-0.78, 1.67, -0.1], "W29": [-0.44, -0.64, -1.68], "W55": [-0.48, -0.7, 1.66], "W45": [-2.64, -1.06, -0.09], "W44": [-0.09, -2.87, -0.12], "W62": [1.48, 2.1, 1.52], "W36": [1.43, 2.07, -1.64], "W77": [1.8, -0.22, 2.96], "W56": [-2.97, 1.25, 1.51], "W64": [2.08, -2.49, 1.48], "W67": [-0.48, 1.62, 3.15], "W30": [-2.99, 1.17, -1.65], "W38": [2.13, -2.43, -1.67], "W25": [1.78, -0.15, -3.27], "W15": [-0.8, 1.61, -3.3]}}}, "other_minima_without_the_electronic_search": {"r²SCAN": [{"eV_higher": 0.04, "bonded_to": "four W"}, {"eV_higher": 0.07, "bonded_to": "four W"}]}, "electrons": {"HSE06": {"oxide_edges_nearest_the_defect_in_the_clean_stack_eV": {"valence": -4.48, "conduction": 1.09}, "bader_charges": {"H259": -0.58, "W51": 0.11, "W41": 0.06, "W29": 0.11, "W55": 0.08}, "their_changes_from_the_clean_stack": {"W51": 0.09, "W41": 0.1, "W29": 0.09, "W55": 0.09}, "spin_on_the_near_atoms_muB": 0.0, "shift_of_the_oxide's_bands_eV_by_distance_from_that_interface": {"4 Å": 0.0, "7 Å": 0.0, "9 Å": 0.0, "12 Å": 0.0, "14 Å": 0.0}}, "LAK": {"oxide_edges_nearest_the_defect_in_the_clean_stack_eV": {"valence": -3.8, "conduction": 0.78}, "bader_charges": {"H259": -0.66, "W51": 0.12, "W41": 0.06, "W29": 0.12, "W55": 0.09}, "their_changes_from_the_clean_stack": {"W51": 0.1, "W41": 0.11, "W29": 0.09, "W55": 0.1}, "spin_on_the_near_atoms_muB": 0.0, "shift_of_the_oxide's_bands_eV_by_distance_from_that_interface": {"4 Å": 0.0, "7 Å": 0.0, "9 Å": 0.0, "12 Å": 0.0, "14 Å": 0.0}}, "r²SCAN": {"oxide_edges_nearest_the_defect_in_the_clean_stack_eV": {"valence": -3.69, "conduction": 0.76}, "bader_charges": {"H259": -0.59, "W51": 0.12, "W41": 0.07, "W29": 0.11, "W55": 0.08}, "their_changes_from_the_clean_stack": {"W51": 0.1, "W41": 0.11, "W29": 0.09, "W55": 0.1}, "spin_on_the_near_atoms_muB": 0.0, "shift_of_the_oxide's_bands_eV_by_distance_from_that_interface": {"4 Å": 0.0, "7 Å": 0.0, "9 Å": 0.0, "12 Å": 0.0, "14 Å": 0.0}}, "PBEsol": {"oxide_edges_nearest_the_defect_in_the_clean_stack_eV": {"valence": -3.28, "conduction": 0.59}, "bader_charges": {"H259": -0.52, "W51": 0.11, "W41": 0.07, "W29": 0.11, "W55": 0.07}, "their_changes_from_the_clean_stack": {"W51": 0.09, "W41": 0.1, "W29": 0.09, "W55": 0.09}, "spin_on_the_near_atoms_muB": 0.0, "shift_of_the_oxide's_bands_eV_by_distance_from_that_interface": {"4 Å": 0.0, "7 Å": 0.0, "9 Å": 0.0, "12 Å": 0.0, "14 Å": 0.0}}}, "run_times": ["survey of an interstitial's places with the learned potential PET-MAD (259 atoms): 103 s on 16 vCPUs (AMD EPYC).", "search of the defect's forms with the learned potential PET-MAD (259 atoms): 145 s on 16 vCPUs (Intel Xeon).", "relaxation with r²SCAN, 9 runs (258 to 259 atoms): 137 to 1,685 s each on 16 vCPUs (AMD EPYC, AMD EPYC 9755, Intel Xeon, Intel Xeon 6975P-C).", "single point with r²SCAN, 4 runs (258 to 259 atoms): 402 to 2,517 s each on 32 vCPUs (AMD EPYC, AMD EPYC 9755, Intel Xeon).", "relaxations with a learned potential, and not DFT (259 atoms): 5 s on one shared H100.", "single point with HSE06, 2 runs (258 to 259 atoms): 244 to 303 s each on one H100.", "single point with LAK, 2 runs (258 to 259 atoms): 1,555 to 3,210 s each on 32 vCPUs (AMD EPYC, Intel Xeon).", "single point with PBEsol, 2 runs (258 to 259 atoms): 696 to 1,444 s each on 32 vCPUs (AMD EPYC, AMD EPYC 9755)."]}